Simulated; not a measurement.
{"formula": "Fr3CoBr5", "space_group": "I4/mcm", "property": "magnetic ground state among collinear orders", "method": {"name": "r²SCAN+U+rVV10 (U = 2.3 eV on Co)", "program": "dft", "known_error": "On oxides and halides with a U in our tests, it told rightly whether a magnet has a net moment or is an antiferromagnet in 158 of 184, missed measured ordered moments by 0.3 μB on average, and gave an order to 10 of 11 that really have none."}, "notes": ["The moments are spins alone, and a site's is that within a sphere whose radius is about 0.4 of its atom's shortest bond.", "A label such as Br2 counts that element's sites, in the structure's order.", "The values with spin–orbit coupling rest on a further run, with no atom moved and the spins started along c. All the others leave it out.", "Nearly all the compounds of Fr from which the hull is built are copies of like elements' compounds, so a missing competing phase is likelier than usual.", "In our tests on five chlorides and bromides, the gap in r²SCAN with a U was up to 1.5 eV too narrow.", "With spin–orbit coupling a gap in r²SCAN+U+rVV10 is usually too narrow, so it needn't be nearer the real one than the gap without."], "caution": "Some of these results are doubtful; see the notes after them.", "structure": {"cell": {"a": 9.655, "c": 15.264}, "sites": [["Fr", "4a", 0, 0, 0.25], ["Fr", "8h", 0.1586, 0.6586, 0], ["Co", "4b", 0, 0.5, 0.25], ["Br", "4c", 0, 0, 0], ["Br", "16l", 0.1438, 0.6438, 0.3417]], "relaxed_in": "r²SCAN+U+rVV10 (U = 2.3 eV on Co)", "starting_structure": "a guess, made by putting other elements into another crystal's structure, with its cell estimated from like compounds, by learned potentials and a fit to DFT's volumes"}, "values": {"magnetic_order": "ferromagnetic", "kind_of_order_is_decided_in_this_method": false, "net_moment_μB_per_formula_unit": 3.0, "magnetisation_T": 0.098, "site_moments_μB": {"Co": 2.59, "Br2": 0.04}, "with_spin_orbit": {"sizes_of_spin_moments_μB": {"Co": 2.59}, "net_spin_moment_μB_per_formula_unit": 3.0}, "without_it_on_the_same_k_points": {"sizes_of_spin_moments_μB": {"Co": 2.59}, "net_spin_moment_μB_per_formula_unit": 3.0}, "list_of_orders": [{"order": "spins opposed in none of the Co–Co pairs at 6.83 Å and all at 7.63 Å", "energy_meV_per_magnetic_atom": -0.1}, {"order": "spins opposed in half of the Co–Co pairs at 6.83 Å and all at 7.63 Å", "energy_meV_per_magnetic_atom": 0.0}, {"order": "parallel spins", "energy_meV_per_magnetic_atom": 0}, {"order": "spins opposed in half of the Co–Co pairs at 6.83 Å and half at 7.63 Å", "energy_meV_per_magnetic_atom": 0.0}, {"order": "spins opposed in all of the Co–Co pairs at 6.83 Å and all at 7.63 Å", "energy_meV_per_magnetic_atom": 0.0}]}, "ground_state": {"method": "r²SCAN+U+rVV10", "program": "dft", "energy_above_hull_meV_per_atom": 2}, "notes_on_the_results": {"notes": ["By their coarse meshes of k-points, the list's energies can be several meV off.", "The lowest orders that were compared lie within 1 meV per magnetic atom of each other, so in this method the crystal would order only below about 10 K, if at all, unless other pairs of spins couple more strongly.", "The magnetic order is undecided, since the lowest states are too close to rank with confidence. One of them has opposed spins and no net moment, and the values are for another.", "This is the lowest state found from eight collinear starts. The list's distances and energies, per Co, are from rougher runs with fewer k-points, on the structure relaxed from parallel spins. The differences below zero are too small for those runs to tell, and the lowest had no final run. The gap depends on the order: in r²SCAN+U+rVV10 and on the same k-points, another state, with opposed spins and no net moment, has a gap that is 0.08 eV wider. The list leaves out further states, from +0.1 up.", "The electrons with a U may settle in several states, and this is the lowest that a search found in this cell."]}}